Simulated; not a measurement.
{"formula": "CuGaTeSe", "space_group": "I2_12_12_1", "property": "large polarons", "method": {"name": "r²SCAN+rVV10, by Fröhlich's model and Feynman's solution of it, from the band masses, the Born charges and the vibrations at Γ, with the response to a field in r²SCAN", "program": "dft", "known_error": "In our tests on six simple semiconductors and halides, the electrons' coupling lay within 20% of the value that follows from measurements in five (listed by Devreese, arXiv:cond-mat/0004497) and was half of it in CuCl (whose measured phonon we took from memory), and holes, edges of d or f bands and compounds of Pb, Bi or Po weren't tested."}, "notes": ["Spin–orbit coupling is left out. Where an edge is made of the levels of Te or Se, other than s levels, it can change that carrier's mass severalfold, and the other values change with the mass.", "Masses are in electron masses, at the polar phonons' energy from each band edge, and α is the Fröhlich coupling. The model leaves out short-range forces, which can trap a carrier whatever its α.", "The remaining notes are on the crystal's structure and ground state.", "r²SCAN+rVV10 puts Cu's and Ag's filled d levels too high, so such a compound's gap is typically 0.6 to 1.1 eV too narrow, and can close.", "With spin–orbit coupling a gap in r²SCAN+rVV10 is usually too narrow, so it needn't be nearer the real one than the gap without."], "caution": "Some of these results are doubtful; see the notes after them.", "values": {"electron_frohlich_coupling": 0.096, "electron_polaron_binding_meV": 2.6, "electron_polaron_mass_m_e": 0.081, "hole_frohlich_coupling": 0.235, "hole_polaron_binding_meV": 6.5, "hole_polaron_mass_m_e": 0.53, "mean_longitudinal_polar_phonon_meV": 27}, "structure": {"cell": {"a": 5.789, "b": 5.816, "c": 11.484}, "sites": [["Cu", "4c", 0, 0.25, 0.1121], ["Ga", "4c", 0, 0.25, 0.6184], ["Te", "4a", 0.7656, 0, 0.25], ["Se", "4b", 0.25, 0.0001, 0]], "relaxed_in": "r²SCAN+rVV10", "starting_structure": "a calculated one from the Materials Project"}, "ground_state": {"method": "r²SCAN+rVV10", "program": "dft", "energy_above_hull_meV_per_atom": 24, "magnetic_order": "none"}, "notes_on_the_results": {"notes": ["ε∞ is 10.75 and ε₀ is 12.9, and 1/ε∞ − 1/ε₀, as a mean over directions, is 0.0155. The longitudinal polar modes that screen most lie between 24 and 30 meV.", "Electrons, at Γ: the conductivity mass is 0.080, and α uses ⟨√m⟩² = 0.076. Summed over the polar modes, α is 0.10, and with a mean phonon of 27 meV the length √(ħ/2mω) is 42.7 Å. The polaron is bound by 2.6 meV, and its mass is 0.081.", "Holes, at Γ: the conductivity mass is 0.51, and α uses ⟨√m⟩² = 0.46, over 2 bands. Summed over the polar modes, α is 0.24, and with a mean phonon of 27 meV the length √(ħ/2mω) is 17.4 Å. The polaron is bound by 6.5 meV, and its mass is 0.53. With the band's anisotropy, the coupling adds to the polaron's mass, to first order, as α = 0.27 would in a round band. By direction and band, the masses run from about 0.068 to 1.7 or more, so one mass stands for them only roughly.", "Each band within 0.12 eV of an edge is calculated out to 0.4 Å⁻¹ from it, and interpolated smoothly between the calculated directions. The conductivity mass is from the carriers' mean squared speed in those bands, by Boltzmann's weights. Their kT is set to two fifths of the phonons' energy, so that a parabolic band's current would be carried at that energy.", "For the coupling and the range of masses, a band is taken as a parabola in each direction, which understates α and the polaron's mass where it flattens further out. Where it doesn't reach the phonons' energy, the parabola is fitted where it comes nearest to that, and is rough. In the coupling, a split-off band counts by its Boltzmann factor at 300 K, or is left out if it's over 0.04 eV away and flat in some direction. A polaron's mass is the conductivity mass times the factor that Feynman's whole solution gives for the ellipsoid that best fits its band.", "With so narrow a calculated gap, ε∞ and a light band's mass can be far off, and the polarons' values with them."]}, "run_times": {"this_property": ["r²SCAN+rVV10 finite-difference Γ-point phonons with their ground state (8 atoms, 200 k-points): 2.2 min on 16 vCPUs (AMD EPYC).", "r²SCAN DFPT permittivity and Born charges with their ground state (8 atoms, 200 k-points, further k-points of its own for the field's response): 2.3 min on 16 vCPUs (AMD EPYC).", "r²SCAN+rVV10 single point with band energies (8 atoms, 128 k-points, bands at 56 k-points): 33 s on 4 vCPUs (AMD EPYC).", "Together these used 74 vCPU-minutes."]}}